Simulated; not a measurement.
{"formula": "La2Ag4Zn3Ga", "space_group": "P-4m2", "property": "electric field gradients and quadrupole couplings", "method": {"name": "r²SCAN", "program": "dft", "known_error": "In our tests on 74 crystals, 83 quadrupole couplings of various elements lay typically 10% from the measured ones, and within 25% four times in five, though small ones can be far off."}, "notes": ["The gradients are for atoms at rest. Vzz is the tensor's principal value of largest size. A coupling is the size of eQVzz/h, for the isotope's tabulated quadrupole moment Q (Stone, IAEA, INDC(NDS)-0833, 2021). A site's number counts its element's sites in the structure's order."], "caution": "Some of these results are doubtful; see the notes after them.", "structure": {"cell": {"a": 4.43, "c": 10.726}, "sites": [["La", "2g", 0, 0.5, 0.2593], ["Ag", "1a", 0, 0, 0], ["Ag", "1b", 0.5, 0.5, 0], ["Ag", "2g", 0, 0.5, 0.6302], ["Zn", "1c", 0.5, 0.5, 0.5], ["Zn", "2g", 0, 0.5, 0.868], ["Ga", "1d", 0, 0, 0.5]], "relaxed_in": "r²SCAN", "starting_structure": "a calculated one from the Alexandria database"}, "values": {"sites": {"La": {"Vzz_1e21_V_per_m2": 4.87, "asymmetry": 0.32, "isotope": "139La", "quadrupole_coupling_size_MHz": 24.3, "highest_NQR_line_MHz": 5.14}, "Ag1": {"Vzz_1e21_V_per_m2": null}, "Ag2": {"Vzz_1e21_V_per_m2": 0.18, "asymmetry": 0.0}, "Ag3": {"Vzz_1e21_V_per_m2": -3.05, "asymmetry": 0.98}, "Zn1": {"Vzz_1e21_V_per_m2": -1.43, "asymmetry": 0.0, "isotope": "67Zn", "quadrupole_coupling_size_MHz": 4.21, "highest_NQR_line_MHz": 1.26}, "Zn2": {"Vzz_1e21_V_per_m2": -1.95, "asymmetry": 0.26, "isotope": "67Zn", "quadrupole_coupling_size_MHz": 5.75, "highest_NQR_line_MHz": 1.7}, "Ga": {"Vzz_1e21_V_per_m2": -4.37, "asymmetry": 0.0, "Vzz_axis": "along c", "isotope": "69Ga", "quadrupole_coupling_size_MHz": 18.1, "highest_NQR_line_MHz": 9.03}}}, "ground_state": {"method": "r²SCAN", "program": "dft", "energy_above_hull_meV_per_atom": 77, "magnetic_order": "none"}, "notes_on_the_results": {"notes": ["In 10²¹ V/m², Vzz comes out as −0.27 (asymmetry 0.00) at Ag1. That isn't given as a value, since it changes much with the k-points.", "By Löwdin's projections, Ga's p orbital along the axis of Vzz holds 0.98 electrons, and the two across it 0.95 each on average. These counts move charge from anions to cations, so they compare only between sites with like neighbours, and to about 0.03 electron. In our tests an imbalance of under 0.2 electron followed the gradient poorly.", "At La, Ag2, Ag3, Zn1 and Zn2, a coarser mesh of k-points may change the gradient by up to a quarter, or by 0.04 × 10²¹ V/m² where it is small.", "Where the asymmetry is near 1, Vzz's sign and axis say little."]}, "run_times": {"this_property": ["r²SCAN single point with electric field gradients (10 atoms, 1,960 k-points): 72 s on 16 vCPUs (Intel Xeon).", "r²SCAN single point with electric field gradients (10 atoms, 864 k-points): 82 s on 4 vCPUs (Intel Xeon).", "r²SCAN single point (10 atoms, 432 k-points): 71 s on 4 vCPUs (Intel Xeon).", "Together these used 29 vCPU-minutes."]}}